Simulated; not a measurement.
{"formula": "IrSb2", "space_group": "Pnnm", "property": "plasma frequency and Fermi velocity", "method": {"name": "r²SCAN", "program": "The DFT code and BoltzTraP2 26.3.1", "known_error": "In our tests on 28 metals, its plasma frequencies missed the measured ones by 13% in the median and were mostly too high, most of all in the magnets Fe and FeSn, at 1.7 and 2.6 times the measured."}, "notes": ["BoltzTraP2 interpolated the bands from 252 irreducible k-points. The sums over the Fermi surface are at 300 K, without spin–orbit coupling. The plasma frequency is Drude's, unscreened. All electrons are taken to have one mean free path λ, which isn't calculated. Correlations that make electrons heavier are left out."], "caution": "The crystal's structure or ground state is in some doubt; see the notes after the results.", "structure": {"cell": {"a": 5.587, "b": 6.587, "c": 3.697}, "sites": [["Ir", "2a", 0, 0, 0], ["Sb", "4g", 0.1988, 0.3633, 0]], "relaxed_in": "r²SCAN", "starting_structure": "a calculated one from the Alexandria database"}, "values": {"plasma_frequency_eV": 3.62, "rms_fermi_velocity_1e5_m_per_s": 6.11, "resistivity_times_mean_free_path_1e-16_ohm_m2": 23.6, "lowest_plasma_frequency_eV": 2.93, "highest_plasma_frequency_eV": 4.56, "resistivity_times_mean_free_path_along_best_axis_1e-16_ohm_m2": 15.7, "resistivity_times_mean_free_path_along_worst_axis_1e-16_ohm_m2": 34.0}, "ground_state": {"method": "r²SCAN", "program": "dft", "energy_above_hull_meV_per_atom": 43, "magnetic_order": "none"}, "notes_on_the_results": {"notes": ["The plasma frequency is 4.56 eV along c, 3.16 along a and 2.93 along b, with a root mean square of 3.62. On their own k-mesh, these sums have 0.31 states per eV and atom at the Fermi level.", "The resistivity times λ is 15.7 × 10⁻¹⁶ Ω m² along c, 29.4 along a and 34.0 along b, with a harmonic mean of 23.6.", "The remaining notes are on the crystal's structure and ground state.", "The crystal lies 43 meV per atom above another structure of this formula, one from the Materials Project in space group P2_1/c."]}, "run_times": {"this_property": ["r²SCAN single point with band energies (6 atoms, 320 k-points, bands at 105 k-points): 18 s on 4 vCPUs (Intel Xeon).", "r²SCAN single point with band energies, 2 runs (6 atoms, 320 k-points): 5 s (bands at 320 k-points) and 9 s (bands at 252 k-points) on 16 vCPUs.", "BoltzTraP2, band interpolation and Boltzmann transport, 2 runs (6 atoms, 4 bands): 4 s (105 irreducible k-points) and 4 s (252 irreducible k-points) on 4 vCPUs (Intel Xeon).", "Together these used 5.5 vCPU-minutes."]}}